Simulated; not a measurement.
{"formula": "AgMnCr4S8", "space_group": "F-43m", "property": "phonon spectrum", "method": {"name": "harmonic phonons by finite displacements in r²SCAN", "program": "The DFT code for the forces and phonopy 4.13 for the interpolation, with our own scripts for the force constants and sums", "known_error": "In our tests on crystals that r²SCAN makes magnetic metals, the highest optical frequency at Γ, without any longitudinal shift, was typically 4% from the measured one and at worst 19% (12 crystals), but it gave a stable ferromagnet (hcp Co) a large imaginary mode in two programs."}, "notes": ["The force constants are from frozen waves at 3 distinct wavevectors, on a superlattice that is at least 14 Å across.", "The electrons are smeared by 0.15 eV, which weakens any anomaly that comes from the Fermi surface.", "The sums over the modes are given whether or not the crystal survives to each temperature, and leave out anharmonicity, thermal expansion, the electrons' part and the spins' part.", "The k-points can move a metal's low modes far: in our tests a denser mesh raised one by half in one metal, and made a large imaginary one real in another.", "An instability that the Fermi surface causes between the calculated wavevectors could be missed, as could a weak one to a uniform strain.", "The Debye temperature is that of a Debye spectrum with the same mean frequency, and can lie far from the usual one, which rests on the sound waves.", "The dispersion's lines are in the reciprocal axes of the conventional cell, and run from Γ up to the wave that doubles the primitive cell. A point with * is interpolated, which is least sure for the lowest branches, and can make a real mode imaginary.", "The remaining notes are on the crystal's structure and ground state.", "Without a U, r²SCAN can turn an insulating sulfide or selenide with moments into a metal, as r²SCAN did GaV₄S₈ in our tests, though most such metals had no gap in HSE06 either.", "r²SCAN can give a metal moments that are too large, or that the real one lacks, and can choose the wrong order."], "caution": "The crystal's structure or ground state is in some doubt; see the notes after the results.", "values": {"has_imaginary_modes": false, "highest_frequency_cm-1": 385, "optical_frequencies_at_gamma_cm-1": [93, 93, 93, 128, 128, 128, 135, 135, 135, 186, 186, 229, 229, 229, 236, 236, 236, 238, 238, 273, 273, 273, 275, 286, 286, 286, 286, 286, 297, 297, 297, 329, 329, 329, 337, 355, 355, 355, 385], "frequencies_at_zone_boundary_cm-1": {"L": [55, 55, 82, 82, 92, 116, 116, 117, 142, 156, 162, 162, 171, 171, 172, 214, 214, 239, 239, 240, 248, 250, 250, 270, 270, 276, 276, 276, 288, 288, 288, 296, 296, 300, 325, 325, 325, 348, 348, 350, 363, 377], "X": [66, 66, 88, 88, 94, 116, 116, 134, 150, 152, 159, 163, 163, 165, 185, 185, 219, 220, 237, 239, 254, 254, 259, 271, 271, 278, 281, 283, 283, 287, 296, 305, 305, 312, 313, 322, 322, 347, 347, 351, 362, 371]}, "dispersion_cm-1": {"(ζ, 0, 0)": {"ζ = 0": [0, 0, 0, 93, 93, 93, 128, 128, 128, 135, 135, 135, 186, 186, 229, 229, 229, 236, 236, 236, 238, 238, 273, 273, 273, 275, 286, 286, 286, 286, 286, 297, 297, 297, 329, 329, 329, 337, 355, 355, 355, 385], "ζ = 1/2*": [41, 41, 81, 92, 92, 102, 120, 120, 134, 135, 146, 146, 176, 187, 211, 211, 225, 233, 237, 242, 245, 245, 251, 272, 272, 282, 283, 284, 284, 287, 288, 299, 299, 299, 324, 325, 325, 347, 352, 352, 357, 380], "ζ = 1": [66, 66, 88, 88, 94, 116, 116, 134, 150, 152, 159, 163, 163, 165, 185, 185, 219, 220, 237, 239, 254, 254, 259, 271, 271, 278, 281, 283, 283, 287, 296, 305, 305, 312, 313, 322, 322, 347, 347, 351, 362, 371]}, "(ζ, ζ, 0)": {"ζ = 0": [0, 0, 0, 93, 93, 93, 128, 128, 128, 135, 135, 135, 186, 186, 229, 229, 229, 236, 236, 236, 238, 238, 273, 273, 273, 275, 286, 286, 286, 286, 286, 297, 297, 297, 329, 329, 329, 337, 355, 355, 355, 385], "ζ = 1/2*": [56, 60, 84, 89, 92, 116, 118, 126, 132, 136, 144, 164, 169, 183, 199, 209, 210, 232, 240, 241, 243, 251, 252, 269, 274, 277, 279, 282, 287, 288, 289, 296, 296, 304, 322, 325, 325, 347, 348, 352, 360, 377], "ζ = 1": [66, 66, 88, 88, 94, 116, 116, 134, 150, 152, 159, 163, 163, 165, 185, 185, 219, 220, 237, 239, 254, 254, 259, 271, 271, 278, 281, 283, 283, 287, 296, 305, 305, 312, 313, 322, 322, 347, 347, 351, 362, 371]}, "(ζ, ζ, ζ)": {"ζ = 0": [0, 0, 0, 93, 93, 93, 128, 128, 128, 135, 135, 135, 186, 186, 229, 229, 229, 236, 236, 236, 238, 238, 273, 273, 273, 275, 286, 286, 286, 286, 286, 297, 297, 297, 329, 329, 329, 337, 355, 355, 355, 385], "ζ = 1/4*": [34, 34, 75, 90, 90, 102, 122, 122, 122, 140, 145, 145, 182, 182, 217, 219, 219, 234, 237, 237, 246, 246, 255, 271, 271, 281, 281, 281, 285, 288, 288, 296, 296, 300, 325, 327, 327, 345, 352, 352, 359, 382], "ζ = 1/2": [55, 55, 82, 82, 92, 116, 116, 117, 142, 156, 162, 162, 171, 171, 172, 214, 214, 239, 239, 240, 248, 250, 250, 270, 270, 276, 276, 276, 288, 288, 288, 296, 296, 300, 325, 325, 325, 348, 348, 350, 363, 377]}}, "density_of_states": {"bin_width_cm-1": 20, "percent_of_modes": [0, 1, 2, 3, 7, 4, 6, 5, 5, 4, 4, 6, 9, 9, 14, 4, 7, 8, 3, 0]}, "mean_frequency_cm-1": 230, "mean_frequency_by_element_cm-1": {"Ag": 101, "Mn": 175, "Cr": 215, "S": 260}, "debye_temperature_of_the_mean_frequency_K": 440, "widest_gap_cm-1": 8, "branch_groups": [{"branches": 37, "range_cm-1": [0, 329], "kinetic_energy_percent": {"S": 54, "Cr": 30}}, {"branches": 4, "range_cm-1": [337, 363], "kinetic_energy_percent": {"S": 80, "Cr": 16}}, {"branches": 1, "range_cm-1": [371, 385], "kinetic_energy_percent": {"S": 89}}], "zero_point_energy_meV_per_atom": 42.7, "vibrational_free_energy_meV_per_atom": {"50 K": 42, "100 K": 40, "200 K": 27, "298 K": 4, "600 K": -107, "1000 K": -313}, "vibrational_entropy_J_per_K_mol_atoms": {"50 K": 1.9, "100 K": 7.1, "200 K": 18.0, "298 K": 26.4, "600 K": 42.8, "1000 K": 55.4}, "isochoric_heat_capacity_J_per_K_mol_atoms": {"50 K": 4.1, "100 K": 11.5, "200 K": 19.6, "298 K": 22.3, "600 K": 24.2, "1000 K": 24.7}, "isochoric_specific_heat_at_298_K_J_per_g_K": 0.497, "mean_on_site_force_constant_N_per_m": {"Ag": 85, "Mn": 118, "Cr": 162, "S": 139}, "rms_displacement_along_one_axis_at_298_K_Å": {"Ag": 0.106, "Mn": 0.093, "Cr": 0.087, "S": 0.09}, "rms_displacement_along_one_axis_at_0_K_Å": {"Ag": 0.043, "Mn": 0.046, "Cr": 0.044, "S": 0.049}}, "structure": {"cell": {"a": 10.129}, "sites": [["Ag", "4a", 0, 0, 0], ["Mn", "4c", 0.25, 0.25, 0.25], ["Cr", "16e", 0.6267, 0.6267, 0.6267], ["S", "16e", 0.3855, 0.3855, 0.3855], ["S", "16e", 0.8611, 0.8611, 0.8611]], "relaxed_in": "r²SCAN", "starting_structure": "a calculated one, made by putting other elements into a structure from the Materials Project or the Crystallography Open Database and relaxing it with the learned potential PET-OMat"}, "ground_state": {"method": "r²SCAN", "program": "dft", "energy_above_hull_meV_per_atom": 0, "magnetic_order": "ferromagnetic"}, "notes_on_the_results": {"notes": ["The zone's boundary is listed only where a wave doubles the cell. The softest mode there has 36% of its kinetic energy on S, 31% on Cr and 30% on Ag, and moves the atoms mostly across the wavevector. Ag moves furthest.", "The forces are those of its calculated ferromagnetic order at 0 K.", "The remaining notes are on the crystal's structure and ground state.", "The Mn ions lie on a symmetry axis and, by a rough count from the net moment, may have their d level partly filled, and no run started from a Jahn–Teller distortion that alternates from ion to ion. So r²SCAN could have missed a gap that needs such a distortion, or an order of the orbitals or charges.", "The ground state's Fermi level lies about 0.3 eV below a gap of about 1.1 eV, with 1 hole between them for every 14 atoms."]}, "run_times": {"this_property": ["r²SCAN single point (14 atoms, 6×6×6 k-mesh, spin-polarised): 33 s on 4 vCPUs (AMD EPYC).", "r²SCAN single point, 24 runs (spin-polarised): from 35 s (14 atoms, 6×6×6 k-mesh) to 2.1 min (28 atoms, 108 k-points) on 16 vCPUs (AMD EPYC), summing to 37 min.", "phonopy, phonon spectrum and thermal properties from given force constants (14 atoms): 2 s on 4 vCPUs (AMD EPYC).", "phonopy, phonon density of states from given force constants (14 atoms): 1 s on 4 vCPUs (AMD EPYC).", "phonopy, phonon dispersion from given force constants (14 atoms): 1 s on 4 vCPUs (AMD EPYC).", "Together these used 9.8 vCPU-hours."]}}